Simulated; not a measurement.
{"fragment": "cyclo[CCCH2CCHCHCHCH]", "formula": "C8H6", "face": "θ-CuAl₂(101)", "about": "Part of a network of reactions for the thermal atomic layer deposition of CuAl2 on itself. The slab was cut from the crystal at rev-vdW-DF2's lattice (a = 6.044, c = 4.870 Å), and is 6.3 Å thick, with its lowest 42% of atoms held and Al and Cu outermost. In rev-vdW-DF2 its surface energy is 20% above that of the lowest face that was tried, (001), at chemical potentials midway between those of the film's equilibria with its two neighbouring solids. In rev-vdW-DF2's tests of this slab with Cl, CO and an adatom, a finer k-mesh than the energies' moved an energy of adsorption by up to 0.03 eV (2.5%), a wider cell (where the site was the same) by 0.01 eV (1.1%), and more held layers by 0.11 eV (10.4%), where the percentages are of those energies' mean size. By rev-vdW-DF2's static energies this ending would take up more Al even at the film's Al-poor limit, so a lone fragment here binds to a face that would probably be partly covered. The film is taken to be this form of the crystal, though it may grow in another, or be amorphous.", "method": "Plane-wave PAW DFT. rev-vdW-DF2 made the structures and vibrations, from starts that learned potentials proposed, and r²SCAN+rVV10, optB88-vdW and RPBE are single points on those structures. optB88-vdW is close kin to rev-vdW-DF2, so their agreement shows little, and RPBE has no dispersion, so it binds large fragments too weakly. A star marks what is adsorbed. Each fragment is alone in its cell on a clean face, where a film that grows is crowded and rough. Energies are electronic, with no zero-point energy unless they say so. The slab is Al48Cu24, with its lowest 30 atoms held, in a cell of 1.41 nm² by 25 Å, with a dipole correction. Its k-mesh is 2×2 shifted for structures and 3×3 shifted for energies, which are extrapolated from a Gaussian smearing of 0.2 eV. Each energy had a search for lower electronic states. rev-vdW-DF2's also tested for a magnet, and the other methods have spin only where it found one. Free molecules and solids were relaxed in rev-vdW-DF2 too, in cells and meshes of their own, and each method has one cutoff for them and the slab. Atoms count as bonded within 1.22 times the sum of their covalent radii plus 0.1 Å, and hollows of different stacking aren't told apart. Wavenumbers are with the slab held still, so by the reduced mass the stretch of a bond to one of its atoms is too low, by up to about half where that atom is much the lighter.", "search": "The learned potential PET-MAD relaxed 112 starts, which were made by docking it at random sites. It then tried 96 changes to the lowest. Another learned potential relaxed 144 more starts. DFT relaxed 5 of the proposed structures.", "known_errors": ["Against 9 binding energies of H, O and small molecules on Ru, Rh and Ir, derived from measurements, the mean absolute error was 0.33 eV (29% of the mean size) in rev-vdW-DF2, 0.49 (43%) in r²SCAN+rVV10, 0.33 (29%) in optB88-vdW and 0.29 (25%) in RPBE. In rev-vdW-DF2, all of them were too strong. RPBE's error is mostly that of NH₃ and two alkanes, which it binds too weakly or not at all. In rev-vdW-DF2, 7 differences between them of over 0.2 eV (0.61 on average) were 25% off, and 100% had the right sign. So rev-vdW-DF2 missed our pass mark (0.2 eV and 25%, with differences under 50% off and 85% right in sign). Trends between faces are barely tested. No measured case had a halogen, a precursor or a large ligand, or was on Mo or a compound.", "A random 75 early fragments were searched again, about three times as hard and from another seed. In rev-vdW-DF2 that found a state over 0.1 eV lower (3% of a mean formation energy) in 6 of them, by at most 0.8 eV. The larger ones among them had had about 50 to 65 starts on PET-MAD, where later ones have 112."], "first_starts_that_became_something_else_on_PET-MAD": {"[C]1[CH][CH][CH][CH][C]2[CH2][C]12*": 11, "[C]1[CH2][C][CH]2[CH][CH][CH][C]12*": 1, "[C]1[CH][CH]2[CH][CH][C]3[CH2][C]132*": 1, "[C]1[CH2][C]2[CH][CH][CH][CH][C]12*": 1, "others": 5}, "formation_energy_eV": {"reaction": "8 CH4(g) → cyclo[CCCH2CCHCHCHCH]* + 13 H2(g)", "rev-vdW-DF2": 10.41, "r²SCAN+rVV10": 11.51, "optB88-vdW": 10.24, "RPBE": 12.57, "range": "2.33 eV, 21% of their mean size (1.27 eV without RPBE)", "signs": "agree"}, "in_rev-vdW-DF2": {"bonded": "C to 1 Al (×2); C to 1 Al and 1 Cu", "bonds_to_the_slab_Å": {"C1–Al(s)": [2.01], "C2–Al(s)": [2.02], "C2–Cu(s)": [2.18], "C6–Al(s)": [1.97]}, "own_bonds_Å": {"C1–C2": 1.39, "C2–C3": 1.51, "C3–C6": 1.52, "C6–C7": 1.42, "C7–C9": 1.39, "C9–C11": 1.42, "C1–C13": 1.44, "C11–C13": 1.38}, "bader_charge_e": -2.0, "bader_charges_e": {"C1": -0.68, "C2": -0.66, "C3": 0.03, "C6": -0.7, "C7": -0.04, "C9": -0.02, "C11": -0.01, "C13": -0.03}, "work_function_eV": {"clean": 4.6, "with_it": 4.19}, "d_band_centre_of_the_bonded_atoms_when_clean_eV": -3.3, "largest_move_of_a_slab_atom_Å": 0.55, "poses_and_their_eV_above_it_on_the_structures_mesh": [["C to 1 Al (×2); C to 1 Al and 1 Cu", 0.0], ["C to 1 Al and 1 Cu (×2); C to 1 Al", 0.06], ["C to 1 Al and 1 Cu (×2); C to 2 Al; C to 1 Cu; C to 1 Al", 0.11], ["C to 2 Al; C to 1 Al and 1 Cu (×2); C to 1 Cu; C to 1 Al", 0.16], ["C to 1 Al and 1 Cu (×3)", 0.38]], "structure_Å": "C1 0.00 0.00 1.42; C2 1.28 -0.48 1.15; C3 1.93 -1.46 2.11; H4 3.03 -1.46 2.01; H5 1.65 -1.28 3.16; C6 1.32 -2.73 1.57; C7 0.17 -3.26 2.21; H8 -0.06 -4.31 1.98; C9 -0.70 -2.68 3.13; H10 -1.34 -3.39 3.67; C11 -1.01 -1.32 3.38; H12 -1.69 -1.16 4.22; C13 -0.75 -0.18 2.64; H14 -1.29 0.72 2.97; Al(s) -0.87 1.02 -0.07; Al(s) 2.24 0.07 -0.54; Cu(s) 0.15 -1.69 -0.28; Al(s) 1.93 -3.57 -0.10"}, "run_times": ["a search for a fragment's poses with the learned potential PET-MAD (86 atoms): 841 s on 16 vCPUs (AMD EPYC).", "relaxations with a learned potential, and not DFT (86 atoms): 32 s on one shared H100.", "rev-vdW-DF2 relaxation of a slab, 6 runs (72 to 86 atoms): 53 to 220 s each on 16 vCPUs (AMD EPYC, Intel Xeon).", "rev-vdW-DF2 single point on a slab, with a search for lower electronic states, 4 runs (72 to 86 atoms): 18 to 540 s each on 16 vCPUs (AMD EPYC, Intel Xeon).", "r²SCAN+rVV10 single point on a slab, with a search for lower electronic states, 2 runs (72 to 86 atoms): 322 to 405 s each on 16 vCPUs (Intel Xeon).", "optB88-vdW single point on a slab, with a search for lower electronic states, 2 runs (72 to 86 atoms): 32 to 73 s each on 16 vCPUs (AMD EPYC, Intel Xeon).", "RPBE single point on a slab, with a search for lower electronic states, 2 runs (72 to 86 atoms): 27 to 62 s each on 16 vCPUs (AMD EPYC, Intel Xeon).", "rev-vdW-DF2 force constants of an adsorbate by finite differences in the DFT code, 3 runs (86 atoms): 474 to 769 s each on 16 vCPUs (Intel Xeon)."]}